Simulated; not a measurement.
{"formula": "CrSnRuO6", "space_group": "P4_2nm", "property": "effective masses", "method": {"name": "r²SCAN+U without spin–orbit coupling or phonons, as the bare bands' conductivity masses, averaged over each edge's carriers at 300 K", "program": "The DFT code and BoltzTraP2 26.3.1", "known_error": "Our tests don't cover masses that fail their checks, or that are from a gap under 0.1 eV."}, "notes": ["Values are capped at 50 mₑ. A heavier mass is only rough, and the interpolation's noise can make it far too light.", "These masses can depend strongly on the U, and with the same U two codes differed by a quarter in one of our tests. Real carriers in such a crystal may hop as small polarons, which are left out.", "The remaining notes are on the crystal's structure and ground state.", "The magnetic orders were compared without spin–orbit coupling, which is strong on Ru, and can change which is lowest.", "r²SCAN+U can choose the wrong magnetic order, or give one to a crystal that really has none."], "caution": "Some of these results are doubtful; see the notes after them.", "values": {"electron_mass_mₑ": null, "hole_mass_mₑ": null}, "structure": {"cell": {"a": 4.614, "c": 9.216}, "sites": [["Cr", "2a", 0, 0, 0], ["Sn", "2a", 0, 0, 0.3306], ["Ru", "2a", 0, 0, 0.6644], ["O", "4c", 0.1857, 0.1857, 0.8306], ["O", "4c", 0.1974, 0.1974, 0.506], ["O", "4c", 0.199, 0.199, 0.1598]], "relaxed_in": "r²SCAN+U (U = 1 eV on Cr)", "starting_structure": "a calculated one from the Alexandria database"}, "ground_state": {"method": "r²SCAN+U", "program": "dft", "energy_above_hull_meV_per_atom": 39, "magnetic_order": "ferrimagnetic"}, "notes_on_the_results": {"notes": ["Carrier masses, by BoltzTraP2 on the DFT code's bands in r²SCAN+U without spin–orbit coupling, whose gap is 0.07 eV. They are averaged over the carriers in all of a band edge's valleys at 300 K, with one relaxation time. The figures in these notes are only a guide, and aren't given as values.", "Electrons, whose edge lies at Γ: 2.65 mₑ in the ab plane and 1.15 along c, with a harmonic mean of 1.85. Their density-of-states mass, that of one band with both spins which would hold as many carriers as all their valleys do, is 1.17 mₑ. At the edge's own wavevector, the next band of its spin lies 0.47 eV higher. Among the states within 0.1 eV of the edge, that vertical distance falls to about 0.34 eV. The other spin's edge lies about 2.08 eV higher.", "Holes, whose edge lies at A: 2.38 mₑ in the ab plane and 59 along c, with a harmonic mean of 3.50. Their density-of-states mass, that of one band with both spins which would hold as many carriers as all their valleys do, is 4.33 mₑ. At the edge's own wavevector, the next band of its spin lies 0.03 eV lower. Among the states within 0.1 eV of the edge, that vertical distance falls to zero. The other spin's edge lies about 0.20 eV lower.", "With a gap under 0.1 eV the masses are unsure, since a slight error in the levels could close it, or change a light mass greatly.", "The remaining notes are on the crystal's structure and ground state.", "The crystal has moments on Ru, which has no U, and in our tests on such compounds so narrow a gap in r²SCAN+U was typically a seventh of HSE06's."]}, "run_times": {"this_property": ["r²SCAN+U single point with band energies, 6 runs (18 atoms, 486 k-points, spin-polarised): from 27 s (bands at 6 k-points) to 89 s (bands at 320 k-points) on 16 vCPUs (AMD EPYC), summing to 6.0 min.", "BoltzTraP2, band interpolation and Boltzmann transport (18 atoms, 7 bands, 373 irreducible k-points): 13 s on 4 vCPUs (AMD EPYC).", "Together these used 97 vCPU-minutes."]}}